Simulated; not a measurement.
{"reaction": "CoHF → Co + HF", "what": "Reductive elimination of H–F from fluorohydridocobalt, in the gas", "about": "Each species is calculated as one uncharged molecule in vacuum, in its lowest form found, whatever its form in a real solid, liquid or vapour. Molecules are chosen to fill series, and some have never been made.", "series": ["Reductive elimination of H–F from MHF, in the gas", "Reductive elimination of H–X from CoHX, in the gas"], "method": {"program": "The DFT code, in Gaussian basis sets, with all electrons and scalar relativity (X2C).", "structures": "Shapes, conformers and spins were searched with the learned potential OrbMol-v2. The lowest few of each spin were then relaxed in PBE0-D3(BJ), which also gave the harmonic vibrations. That used x2c-TZVPPall on C and H, and the energies' basis on other atoms.", "energies": "Single points on those structures, each with a search for lower electronic states, in x2c-TZVPPall (quadruple zeta from K on) with added diffuse functions, and with no counterpoise correction. Open shells are unrestricted, and so is a singlet where that lowers it. Each species has the spin that is lowest in ωB97M-V, which is the main method. ωB97M(2) is a double hybrid. Its second-order term can fail badly for a partly filled d shell, above all in the first row.", "CCSD(T)": "On restricted Hartree–Fock orbitals, in x2c-TZVPPall, plus MP2's change on going to x2c-QZVPPall with added diffuse functions. Hf to Hg instead have cc-pwCVTZ-PP and cc-pwCVQZ-PP, with core potentials. The valence is correlated, with any shells just under it, and the rest is frozen. It isn't extrapolated to a complete basis. Where CCSD(T)'s reference wasn't Hartree–Fock's lowest determinant, both runs of MP2 kept that reference, by maximum overlap. ", "thermal_terms": "An ideal gas at 1 bar, of rigid rotors with PBE0-D3(BJ)'s unscaled harmonic vibrations. The entropy of modes under about 100 cm⁻¹ is damped by Grimme's formula. Only one conformer counts, so entropies and free energies of floppy molecules are rough. All the methods share these terms, and the spin–orbit shift.", "charges_and_bond_orders": "Intrinsic charges and spin populations come from the DFT code's own form of intrinsic atomic orbitals, and bond orders are Wiberg–Mayer indices in similar orbitals.", "spin_orbit_coupling": "Only degenerate radicals' first-order lowering is counted, from their PBE0 orbitals, or for a free atom from the DFT code's built-in PBE atom."}, "check_against_measurements": "This reaction counts as unchecked, as the check had too few cases like it. On 16 measured enthalpies of reductive elimination (of H2, CH4, SiH4 or a halogen, mostly from groups 13 and 14), ωB97M-V is off by a mean of 11 kJ/mol (3.7%), and passes the marks that were set beforehand.", "check_of_the_search": "Of 139 random reactions that were searched again, with 2.5 times the effort and other random starts, 0 of 263 species and 2 of 32 saddles came out over 4 kJ/mol lower. The largest fall in a barrier was 41 kJ/mol (13%). The reaction enthalpies moved by a mean of 0.1 kJ/mol (0.04%). That leaves out 1 whose repeat hadn't ended.", "doubts": ["Some of these results are doubtful; see the notes after them."], "products_less_reactants": {"enthalpy_at_298_K_kJ_per_mol": {"ωB97M-V": 145.9, "PBE0-D3(BJ)": 156.6, "r²SCAN-D4": 181.5, "ωB97M(2)": 150.4, "CCSD(T)": 146.4}, "agreement": "The 5 values agree on its sign. They span 36 kJ/mol, or 24% of ωB97M-V's.", "its_parts_kJ_per_mol": {"ωB97M-V electronic energy": 137.6, "spin–orbit shift": -0.4, "PBE0-D3(BJ) zero-point energy": 4.8, "heating to 298 K": 3.8}, "PBE0-D3(BJ)_entropy_at_298_K_J_per_mol_K": 110, "ωB97M-V_Gibbs_energy_at_1_bar_kJ_per_mol": {"298 K": 113, "500 K": 91, "700 K": 69}, "D3(BJ)_dispersion's_part_of_PBE0's_value_kJ_per_mol": 1.6}, "barrier": {"path": "One step, in the reactant's spin, in which a hydrogen moves from the centre to the ligand, which leaves. No other mechanism was searched, and one may be faster.", "search": "It's the lowest found in 16 tries with the learned potential OrbMol-v2, refined in PBE0-D3(BJ). It was followed downhill to both sides in PBE0-D3(BJ) too.", "check_against_measurements": "This reaction counts as unchecked, as the check had too few cases like it. A check on 9 measured activation energies (of β-hydride elimination from alkyls of B, Al and Ga, and of the decay of SiH4, Si2H6 and GeH4) missed its marks, as only 5 gave a saddle in PBE0. With ωB97M-V added for such saddles, 9 of the same cases give one, and ωB97M-V is off by a mean of 10 kJ/mol (6.3%), and most on Si2H6, whose saddle lies under its products. Its changes between like molecules are 83% off, and too few are clear for a verdict.", "from_the_separate_reactants_to_the_saddle_without_tunnelling": {"enthalpy_at_298_K_kJ_per_mol": {"ωB97M-V": 235.4, "PBE0-D3(BJ)": 214.5, "r²SCAN-D4": 192.9, "ωB97M(2)": 223.2, "CCSD(T)": 234.7}, "agreement": "The 5 values agree on its sign. They span 43 kJ/mol, or 18% of ωB97M-V's.", "its_parts_kJ_per_mol": {"ωB97M-V electronic energy": 234.5, "spin–orbit shift": 9.2, "PBE0-D3(BJ) zero-point energy": -7.6, "heating to 298 K": -0.7}, "PBE0-D3(BJ)_entropy_at_298_K_J_per_mol_K": 17, "ωB97M-V_Gibbs_energy_at_1_bar_kJ_per_mol": {"298 K": 230, "500 K": 228, "700 K": 226}, "D3(BJ)_dispersion's_part_of_PBE0's_value_kJ_per_mol": -0.1}, "saddle_in_PBE0-D3(BJ)": {"imaginary_wavenumber_cm⁻¹": 1144, "breaking": [{"bond": "Co–H", "length_Å": 1.582, "order": 0.65}, {"bond": "Co–F", "length_Å": 1.918, "order": 0.37}], "forming": [{"bond": "F–H", "length_Å": 1.331, "order": 0.3}], "moving_hydrogen's_intrinsic_charge_e": 0.14, "centre's_intrinsic_charge_e": 0.49, "atoms_Å": "Co 0.000 0.000 0.000; H 1.253 -0.942 0.212; F 1.838 0.217 0.503"}}, "rates": {"method": "Transition-state theory for this one path, with no tunnelling or recrossing. It's capped where the step or its reverse would outrun the collisions of hard spheres 5 Å across. It's the forward rate alone, in the high-pressure limit, so a small molecule at a reactor's pressure can be far slower, and a surface far faster. The rates aren't checked against measurements, and an error of 10 kJ/mol changes one 8-fold at 300 °C. The methods share their entropies, whose error can be tenfold too, and isn't in the spread.", "200 °C": {"log10_of_the_rate_per_s": {"ωB97M-V": -12.2, "PBE0-D3(BJ)": -9.8, "r²SCAN-D4": -7.5, "ωB97M(2)": -10.8, "CCSD(T)": -12.1}, "spread_across_methods_in_powers_of_ten": 4.7, "in_ωB97M-V": {"set_by": "the saddle", "ΔH_kJ_per_mol": 233, "log10_of_the_prefactor_of_exp(−ΔH/RT)_per_s": 13.6}}, "300 °C": {"log10_of_the_rate_per_s": {"ωB97M-V": -7.6, "PBE0-D3(BJ)": -5.7, "r²SCAN-D4": -3.7, "ωB97M(2)": -6.5, "CCSD(T)": -7.5}, "spread_across_methods_in_powers_of_ten": 3.9, "in_ωB97M-V": {"set_by": "the saddle", "ΔH_kJ_per_mol": 231, "log10_of_the_prefactor_of_exp(−ΔH/RT)_per_s": 13.5}}, "400 °C": {"log10_of_the_rate_per_s": {"ωB97M-V": -4.4, "PBE0-D3(BJ)": -2.8, "r²SCAN-D4": -1.1, "ωB97M(2)": -3.5, "CCSD(T)": -4.4}, "spread_across_methods_in_powers_of_ten": 3.3, "in_ωB97M-V": {"set_by": "the saddle", "ΔH_kJ_per_mol": 230, "log10_of_the_prefactor_of_exp(−ΔH/RT)_per_s": 13.4}}}, "species": [{"species": "CoHF", "name": "fluorohydridocobalt", "formula": "HCoF", "spin": "quartet", "⟨S²⟩_in_ωB97M-V": 3.759, "spins_tried": ["doublet", "quartet"], "starts_relaxed": {"by the learned potential": 14, "by DFT, until clearly higher": 6}, "in_PBE0-D3(BJ)": {"bonds_to_the_centre": [{"ligand": "H", "count": 1, "distances_Å": {"Co–H": 1.565}, "bond_order": 0.7, "relaxed_force_constant_N_per_m": 207, "ligand's_intrinsic_charge_e": -0.46}, {"ligand": "F", "count": 1, "distances_Å": {"Co–F": 1.761}, "bond_order": 0.41, "relaxed_force_constant_N_per_m": 368, "ligand's_intrinsic_charge_e": -0.75}], "angles_degrees": {"F–Co–H": [180]}, "centre's_charge_e": {"intrinsic": 1.21, "Bader": 1.14}, "centre's_intrinsic_spin_population": 2.97, "dipole_moment_D": 1.38, "highest_filled_level_eV": -8.74, "orbital_gap_eV": 5.1, "zero_point_energy_kJ_per_mol": 20.0, "entropy_at_298_K_J_per_mol_K": 243, "strongest_harmonic_infrared_bands_[cm⁻¹,km/mol]": [[397, 262], [658, 122], [1886, 185]], "atoms_Å": "Co 0.000 0.000 0.000; H -0.820 -1.256 -0.444; F 0.924 1.413 0.499"}}, {"species": "Co", "name": "cobalt atom", "formula": "Co", "spin": "quartet", "⟨S²⟩_in_ωB97M-V": 3.755, "spins_tried": ["doublet", "quartet"], "electronic_energies_of_other_low_spins_over_this_one_kJ_per_mol": {"broken-symmetry doublet (a mixture of spins, with ⟨S²⟩ = 1.76 in ωB97M-V)": {"ωB97M-V": 61.5, "PBE0-D3(BJ)": 53.2, "r²SCAN-D4": 45.7, "ωB97M(2)": 50.2}}, "in_PBE0-D3(BJ)": {"centre's_intrinsic_spin_population": 3.0, "dipole_moment_D": 0.0, "highest_filled_level_eV": -5.8, "orbital_gap_eV": 3.13, "zero_point_energy_kJ_per_mol": 0.0, "entropy_at_298_K_J_per_mol_K": 180, "atoms_Å": "Co 0.000 0.000 0.000"}}, {"species": "HF", "name": "hydrogen fluoride", "formula": "HF", "smiles": "F", "spin": "singlet"}], "notes_on_the_results": {"doubts": ["CCSD(T) is unsure for the saddle, whose T1 diagnostic is 0.084.", "The DFT code warned of the saddle in CCSD(T) (reference not lowest), so that method's value is less sure."]}, "run_times": ["search over shapes, conformers and spins, with the learned potential OrbMol-v2, 2 runs (2 to 3 atoms): 10 to 12 s each on 4 vCPUs (AMD EPYC).", "PBE0-D3(BJ) relaxations and vibrations, in the DFT code, 3 runs (1 to 3 atoms): 4 to 317 s each on 4 vCPUs (AMD EPYC).", "single points in four functionals, with PBE0's charges and bond orders, in the DFT code, 5 runs (1 to 3 atoms): 9 to 76 s each on 4 vCPUs (AMD EPYC).", "CCSD(T) in a triple-zeta basis, and MP2 in a quadruple-zeta one, in the DFT code, 5 runs (1 to 3 atoms): 3 to 105 s each on 4 vCPUs (AMD EPYC).", "search for the saddle point, with the learned potential OrbMol-v2 (3 atoms): 40 s on 4 vCPUs (AMD EPYC).", "PBE0-D3(BJ) saddle search and vibrations, in the DFT code (3 atoms): 194 s on 4 vCPUs (AMD EPYC)."]}